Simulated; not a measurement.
{"formula": "Hf4CrZn3", "space_group": "P4/mmm", "property": "magnetic ground state among collinear orders", "method": {"name": "r²SCAN", "program": "dft", "known_error": "On metals of V to Ni other than oxides and halides in our tests, it told rightly whether a magnet has a net moment or is an antiferromagnet in 82 of 96, made strong magnets' net moments 14% too large on average, and gave moments to 13 of 22 that have no magnetic order. Its competing phases and elements may have used any of our builds. Put on one zero, their energies agreed within 0.13 meV per atom in nine of ten, but about one magnetic run in fifty ended in another state."}, "notes": ["The moments are spins alone, and a site's is that within a sphere whose radius is about 0.4 of its atom's shortest bond.", "A label such as Hf1 counts that element's sites, in the structure's order.", "The values with spin–orbit coupling rest on a further run, with no atom moved and the spins started along c. All the others leave it out.", "Moments that are too large can reverse the polarisation's sign, as they do in iron.", "r²SCAN puts the magnetic metals Cr, Fe and Co too low in energy beside many of their compounds, so one that has been made can seem unstable, most of all where that element is among its competing phases.", "In our tests r²SCAN made most magnetic metals' net moments too large, a few by over half. A weak moment can be several times too large, and even a large one may not be real."], "caution": "Some of these results are doubtful; see the notes after them.", "structure": {"cell": {"a": 3.253, "c": 13.279}, "sites": [["Hf", "2g", 0, 0, 0.1215], ["Hf", "2g", 0, 0, 0.3743], ["Cr", "1c", 0.5, 0.5, 0], ["Zn", "1d", 0.5, 0.5, 0.5], ["Zn", "2h", 0.5, 0.5, 0.2493]], "relaxed_in": "r²SCAN", "starting_structure": "a calculated one from the Alexandria database"}, "values": {"magnetic_order": "ferromagnetic", "kind_of_order_is_decided_in_this_method": false, "net_moment_μB_per_formula_unit": 1.37, "magnetisation_T": 0.11, "site_moments_μB": {"Hf1": -0.2, "Cr": 1.91}, "spin_polarisation_at_fermi_level_percent": -29, "with_spin_orbit": {"sizes_of_spin_moments_μB": {"Hf": {"from": 0.04, "to": 0.19}, "Cr": 1.93}, "net_spin_moment_μB_per_formula_unit": 1.43}, "without_it_on_the_same_k_points": {"sizes_of_spin_moments_μB": {"Hf": {"from": 0.04, "to": 0.2}, "Cr": 1.93}, "net_spin_moment_μB_per_formula_unit": 1.43}, "list_of_orders": [{"order": "parallel spins", "energy_meV_per_magnetic_atom": 0}, {"order": "spins opposed in none of the Cr–Cr pairs at 3.25 Å, none at 4.60 Å and all at 13.28 Å", "energy_meV_per_magnetic_atom": 1.9}, {"order": "spins opposed in 1/4 of the Cr–Cr pairs at 3.25 Å, half at 4.60 Å and none at 13.28 Å", "energy_meV_per_magnetic_atom": 63}, {"order": "spins opposed in half of the Cr–Cr pairs at 3.25 Å, half at 4.60 Å and none at 13.28 Å", "energy_meV_per_magnetic_atom": 77}, {"order": "spins opposed in all of the Cr–Cr pairs at 3.25 Å, none at 4.60 Å and none at 13.28 Å", "energy_meV_per_magnetic_atom": 188}]}, "ground_state": {"method": "r²SCAN", "program": "dft", "energy_above_hull_meV_per_atom": 47}, "notes_on_the_results": {"notes": ["By their coarse meshes of k-points, the list's energies can be several meV off.", "The polarisation is averaged over about 0.1 eV, and is negative since it favours the minority spin.", "The magnetic order is undecided, since the lowest states are too close to rank with confidence. One of them has opposed spins and no net moment, and the values are for another.", "No state is clearly lower than this one, of those found from 13 collinear starts. The list's distances and energies, per Cr, are from rougher runs with fewer k-points, on the structure relaxed from parallel spins. With the full k-points, and relaxed only where that promised a gain, the best other state lies 2.2 meV per Cr higher. The list leaves out further states, from +100 up."]}}